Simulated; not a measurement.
{"formula": "HfSnMoO6", "space_group": "P4_2nm", "property": "phonon spectrum", "method": {"name": "harmonic phonons by finite displacements in r²SCAN", "program": "Our DFT code for the forces and phonopy 4.13 for the interpolation, with our own scripts for the force constants and sums", "known_error": "In our tests of r²SCAN, 11 of 136 crystals with a measured structure had an imaginary mode, and in 7 crystals whose lowest mode was at 20i to 73i cm⁻¹, VASP's lay within 9 cm⁻¹ of it."}, "notes": ["The force constants are from frozen waves at 6 distinct wavevectors, on a superlattice that is at least 9 Å across.", "The LO–TO splitting is from Born charges and ε∞ found by perturbation theory in our DFT code with PBEsol+U, on the crystal as relaxed in PBEsol+U, with a U of 4.38 eV on Mo, so the longitudinal modes and the highest frequency are less sure than the rest.", "The zone's boundary is listed only where a wave doubles the cell.", "The dispersion's lines are in the reciprocal axes of the conventional cell, and run from Γ up to the wave that doubles the primitive cell. A point with * is interpolated, which is least sure for the lowest branches, and can make a real mode imaginary. At ζ = 0 the longitudinal modes have their shift for that direction. On a superlattice under 10 Å across, a low mode with * can be off by half or more, as one was in our test of HfVGe.", "A negative frequency is an imaginary one.", "The values leave out spin–orbit coupling.", "The remaining notes are on the crystal's structure and ground state.", "r²SCAN can choose the wrong magnetic order, or give one to a crystal that really has none."], "caution": "Some of these results are doubtful; see the notes after them.", "structure": {"cell": {"a": 4.765, "c": 9.585}, "sites": [["Hf", "2a", 0, 0, 0], ["Sn", "2a", 0, 0, 0.3367], ["Mo", "2a", 0, 0, 0.6702], ["O", "4c", 0.1929, 0.1929, 0.5058], ["O", "4c", 0.1963, 0.1963, 0.8353], ["O", "4c", 0.2019, 0.2019, 0.1706]], "relaxed_in": "r²SCAN", "starting_structure": "a calculated one from the Alexandria database"}, "values": {"has_imaginary_modes": true, "most_imaginary_frequency_cm-1": -430, "most_imaginary_at": "Z", "highest_frequency_cm-1": 770, "optical_frequencies_at_gamma_cm-1": [-428, -428, 85, 85, 127, 127, 130, 131, 181, 181, 211, 213, 214, 223, 223, 237, 258, 258, 258, 277, 277, 287, 287, 289, 293, 293, 341, 345, 383, 388, 413, 413, 442, 442, 470, 470, 475, 489, 499, 499, 545, 552, 596, 605, 605, 614, 621, 657, 680, 746, 770], "frequencies_at_zone_boundary_cm-1": {"Z": [-430, -430, 58, 58, 68, 68, 123, 123, 126, 126, 159, 159, 181, 181, 181, 181, 220, 220, 260, 260, 264, 264, 287, 287, 290, 290, 291, 291, 302, 302, 377, 377, 427, 427, 440, 440, 459, 459, 483, 483, 500, 500, 546, 546, 596, 596, 606, 606, 619, 619, 664, 664, 761, 761], "X": [-329, -329, 98, 98, 118, 118, 128, 128, 136, 136, 160, 160, 168, 168, 201, 201, 232, 232, 243, 243, 256, 256, 273, 273, 296, 296, 303, 303, 311, 311, 365, 365, 419, 419, 429, 429, 482, 482, 488, 488, 500, 500, 549, 549, 580, 580, 609, 609, 659, 659, 680, 680, 752, 752], "R": [-326, -326, 103, 103, 109, 109, 128, 128, 134, 134, 162, 162, 185, 185, 208, 208, 223, 223, 230, 230, 258, 258, 262, 262, 282, 282, 312, 312, 340, 340, 354, 354, 417, 417, 444, 444, 479, 479, 484, 484, 503, 503, 545, 545, 581, 581, 624, 624, 630, 630, 703, 703, 742, 742], "M": [-325, -325, 64, 64, 80, 80, 104, 104, 126, 126, 171, 171, 200, 200, 221, 221, 228, 228, 253, 253, 268, 268, 281, 281, 283, 283, 297, 297, 346, 346, 365, 365, 422, 422, 432, 432, 455, 455, 457, 457, 492, 492, 503, 503, 506, 506, 615, 615, 669, 669, 712, 712, 750, 750], "A": [-324, -324, 66, 66, 77, 77, 114, 114, 141, 143, 179, 183, 195, 195, 221, 221, 234, 234, 241, 241, 251, 257, 264, 269, 282, 284, 289, 297, 336, 336, 393, 393, 429, 429, 435, 441, 450, 450, 453, 467, 488, 488, 492, 504, 504, 509, 615, 615, 659, 672, 703, 732, 746, 751]}, "dispersion_cm-1": {"(ζ, 0, 0)": {"ζ = 0": [-428, -411, 0, 0, 0, 85, 85, 127, 130, 131, 131, 181, 188, 211, 213, 214, 223, 234, 237, 258, 258, 266, 277, 278, 287, 289, 292, 293, 339, 341, 345, 383, 388, 413, 417, 442, 460, 470, 475, 476, 489, 499, 545, 552, 559, 596, 605, 614, 621, 657, 680, 735, 746, 770], "ζ = 1/4*": [-373, -369, 62, 85, 95, 97, 101, 110, 133, 136, 154, 168, 168, 180, 196, 226, 236, 241, 247, 251, 253, 261, 266, 279, 283, 285, 292, 299, 330, 339, 347, 381, 394, 413, 425, 457, 459, 467, 481, 486, 496, 496, 532, 550, 566, 599, 601, 627, 635, 653, 674, 715, 754, 762], "ζ = 1/2": [-329, -329, 98, 98, 118, 118, 128, 128, 136, 136, 160, 160, 168, 168, 201, 201, 232, 232, 243, 243, 256, 256, 273, 273, 296, 296, 303, 303, 311, 311, 365, 365, 419, 419, 429, 429, 482, 482, 488, 488, 500, 500, 549, 549, 580, 580, 609, 609, 659, 659, 680, 680, 752, 752]}, "(ζ, ζ, 0)": {"ζ = 0": [-428, -411, 0, 0, 0, 85, 85, 127, 130, 131, 131, 181, 188, 211, 213, 214, 223, 234, 237, 258, 258, 266, 277, 278, 287, 289, 292, 293, 339, 341, 345, 383, 388, 413, 417, 442, 460, 470, 475, 476, 489, 499, 545, 552, 559, 596, 605, 614, 621, 657, 680, 735, 746, 770], "ζ = 1/4*": [-364, -330, 59, 77, 82, 105, 116, 120, 126, 142, 157, 171, 177, 183, 201, 212, 225, 236, 243, 253, 261, 262, 272, 277, 282, 290, 293, 305, 323, 344, 347, 376, 406, 418, 426, 450, 451, 466, 481, 481, 492, 503, 507, 533, 553, 593, 607, 617, 641, 665, 676, 720, 748, 766], "ζ = 1/2": [-325, -325, 64, 64, 80, 80, 104, 104, 126, 126, 171, 171, 200, 200, 221, 221, 228, 228, 253, 253, 268, 268, 281, 281, 283, 283, 297, 297, 346, 346, 365, 365, 422, 422, 432, 432, 455, 455, 457, 457, 492, 492, 503, 503, 506, 506, 615, 615, 669, 669, 712, 712, 750, 750]}, "(0, 0, ζ)": {"ζ = 0": [-428, -428, 0, 0, 0, 85, 85, 127, 127, 130, 131, 181, 181, 211, 213, 223, 223, 223, 237, 258, 258, 258, 277, 277, 287, 287, 293, 293, 293, 341, 345, 388, 413, 413, 442, 442, 470, 470, 475, 488, 499, 499, 545, 552, 596, 605, 605, 614, 621, 648, 657, 681, 747, 770], "ζ = 1/4*": [-429, -429, 34, 34, 64, 80, 80, 126, 126, 138, 139, 181, 181, 188, 188, 209, 221, 221, 259, 259, 260, 269, 269, 273, 287, 287, 295, 298, 298, 319, 363, 385, 419, 419, 441, 441, 465, 465, 477, 487, 500, 500, 545, 549, 592, 606, 606, 612, 620, 631, 658, 675, 752, 768], "ζ = 1/2": [-430, -430, 58, 58, 68, 68, 123, 123, 126, 126, 159, 159, 181, 181, 181, 181, 220, 220, 260, 260, 264, 264, 287, 287, 290, 290, 291, 291, 302, 302, 377, 377, 427, 427, 440, 440, 459, 459, 483, 483, 500, 500, 546, 546, 596, 596, 606, 606, 619, 619, 664, 664, 761, 761]}}, "density_of_states": {"bin_width_cm-1": 40, "percent_of_modes": [0, 2, 7, 7, 7, 6, 11, 9, 4, 3, 6, 7, 7, 3, 3, 4, 4, 2, 3, 1], "percent_imaginary": 3.7}, "mean_frequency_cm-1": null, "zero_point_energy_meV_per_atom": null, "vibrational_entropy_J_per_K_mol_atoms": null, "isochoric_heat_capacity_J_per_K_mol_atoms": null}, "ground_state": {"method": "r²SCAN", "program": "our DFT code", "energy_above_hull_meV_per_atom": 97, "magnetic_order": "antiferromagnetic"}, "notes_on_the_results": {"notes": ["There are imaginary modes at 6 of the 6 wavevectors that were calculated. The lowest calculated mode is 430i cm⁻¹ at Z. It has 94% of its kinetic energy on O. O moves furthest. So the crystal, as calculated, would distort at 0 K.", "The optical frequencies at Γ are without the shift of the longitudinal modes, which takes none above the highest.", "The sums over the modes don't count as values, since they need every mode to be real. With every imaginary mode, which is 3.7% of all, taken as a real one of the same size, the sums over the zone give a mean frequency of 360 cm⁻¹, a zero-point energy of 66.9 meV per atom, and at 298 K an entropy of 18.7 and a heat capacity of 19.1 J/(K·mol of atoms).", "In a magnet with a gap, an imaginary mode of over half the spectrum's highest frequency may mean that the electrons' calculated state is itself unstable, or nearly so, to another order of charges or orbitals. Its size may then be far off, and it needn't show that the real crystal distorts.", "The forces are those of its calculated antiferromagnetic order at 0 K.", "The remaining notes are on the crystal's structure and ground state.", "Without a U, the gap in r²SCAN of a compound with moments on an open d shell can be several times too narrow."]}, "run_times": {"this_property": ["Our DFT code, r²SCAN single point, 74 runs (spin-polarised): from 25 s (36 atoms, 144 k-points) to 9.2 min (72 atoms, 72 k-points) on 16 vCPUs (AMD EPYC), summing to 3.9 h.", "Our DFT code, PBEsol+U single point, 2 runs (36 atoms, 32 k-points, spin-polarised): 31 to 42 s each on 4 vCPUs (AMD EPYC).", "Our DFT code, PBEsol+U single point (36 atoms, 100 k-points, spin-polarised): 19 s on 16 vCPUs (AMD EPYC).", "Our DFT code, PBEsol+U search for the lowest filling of the orbitals (36 atoms, 9 k-points, spin-polarised, light settings): 2.8 min on 4 vCPUs (AMD EPYC).", "Our DFT code, PBEsol+U relaxation (36 atoms, 32 k-points, spin-polarised, 5 steps): 19 s on 16 vCPUs (AMD EPYC).", "Our DFT code, PBEsol+U single point with band energies, 2 runs (36 atoms, 100 k-points, spin-polarised): 40 s (bands at 21 k-points) and 85 s (bands at 41 k-points) on 16 vCPUs (AMD EPYC).", "Our DFT code, PBEsol+U DFPT permittivity and Born charges with their ground state (36 atoms, 32 k-points, 64-point k-mesh for the field's response in a reduced basis, spin-polarised): 15 min on 16 vCPUs (Intel Xeon).", "phonopy, phonon spectrum and thermal properties from given force constants (18 atoms): 4 s on 4 vCPUs (AMD EPYC).", "phonopy, phonon density of states from given force constants (18 atoms): 3 s on 4 vCPUs (AMD EPYC).", "phonopy, phonon dispersion from given force constants (18 atoms): 2 s on 4 vCPUs (AMD EPYC).", "Together these used 68 vCPU-hours."]}}